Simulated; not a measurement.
{"formula": "ZnVP2O7", "space_group": "P2_1/c", "property": "band gap", "method": {"name": "HSE06, without phonons or spin–orbit coupling", "program": "dft", "known_error": "In our tests on seven magnetic oxides of Ti or V, HSE06's gap was 0.9 to 2.2 eV wider than the measured one."}, "notes": ["Excitations within a partly filled d shell can absorb light far below this gap.", "The remaining notes are on the crystal's structure and ground state.", "r²SCAN+U can choose the wrong magnetic order, or give one to a crystal that really has none."], "caution": "The crystal's structure or ground state is in some doubt; see the notes after the results.", "structure": {"cell": {"a": 7.031, "b": 8.447, "c": 9.036, "beta": 113}, "sites": [["Zn", "4e", 0.1949, 0.0562, 0.3122], ["V", "4e", 0.2654, 0.0747, 0.8938], ["P", "4e", 0.0312, 0.7199, 0.9679], ["P", "4e", 0.4359, 0.7305, 0.2533], ["O", "4e", 0.0177, 0.0896, 0.6584], ["O", "4e", 0.0507, 0.6171, 0.402], ["O", "4e", 0.1226, 0.2244, 0.4508], ["O", "4e", 0.2487, 0.666, 0.0965], ["O", "4e", 0.3833, 0.2371, 0.3009], ["O", "4e", 0.3798, 0.612, 0.801], ["O", "4e", 0.4719, 0.6009, 0.3784]], "relaxed_in": "r²SCAN+U (U = 1 eV on V)", "starting_structure": "a calculated one from the Materials Project"}, "values": {"band_gap_eV": 3.37, "gap_type": "direct", "valence_top_at": "Γ", "conduction_bottom_at": "Γ", "least_direct_gap_eV": 3.37, "sizes_of_the_largest_moments_within_atomic_spheres_μB": {"V": 2.28}}, "ground_state": {"method": "r²SCAN+U", "program": "dft", "energy_above_hull_meV_per_atom": 14, "band_gap_eV": 2.36, "magnetic_order": "antiferromagnetic"}, "notes_on_the_results": {"notes": ["The remaining notes are on the crystal's structure and ground state.", "Learned potentials relaxed some other structures of this formula and put them higher, and DFT didn't calculate them, so one may still be lower."]}, "run_times": {"this_property": ["HSE06 single point with band energies (44 atoms, 20 k-points, bands at 6 k-points, spin-polarised): 83 s on 32 vCPUs (AMD EPYC)."]}}